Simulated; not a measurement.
{"formula": "La3Cu3Al", "space_group": "Cmcm", "property": "optical response and colour of a metal", "method": {"name": "r²SCAN", "program": "dft", "known_error": "In our tests on 21 metals, its reflectance near 633 nm missed the measured one by 4 percentage points in the median, but by 19 to 28 in copper, TiN and AuAl₂, and in an earlier test by 38 in VN."}, "notes": ["The spectrum is that of independent particles, without local fields or spin–orbit coupling. The free electrons' damping isn't calculated, but taken as 0.1 eV. The transitions between bands are smeared by 0.1 eV, and their lifetimes, which would smooth peaks and dips, are left out.", "A reflectance is a flat surface's at normal incidence, and the colour is that of its mirror reflection in daylight. They and ε are means over polarisations. The film is free-standing and has that mean ε, and the sunlight is AM1.5G. The sphere is far smaller than the wavelength, and a value for a range is a mean over photon energy.", "r²SCAN puts the filled d bands of Cu too high, so any transitions from them begin too low, in a true metal by some tenths of an eV. r²SCAN misplaces the f levels of La, so the transitions from or to them are unreliable.", "The lowest plasmon is taken as the first energy at which ε₁ rises through zero with an ε₂ under 2, or under 5 if that zero is sharp. The strongest peak of energy loss can lie far higher. Over 8 eV ε₁ often grazes zero, so the plasmon can be many eV wide, and another zero could have counted. Its energy hasn't been tested against measurement."], "values": {"unscreened_plasma_energy_of_free_electrons_eV": 2.53, "least_unscreened_plasma_energy_over_polarisations_eV": 2.24, "polarisation_of_plasmon_and_onset": "along a", "lowest_plasmon_eV": 12.05, "interband_onset_eV": null, "reflectance_percent": {"450 nm": 56, "550 nm": 65, "633 nm": 63, "650 nm": 64}, "permittivity_at_633_nm": {"ε1": -9.1, "ε2": 19}, "interband_ε2": {"0.5 eV": 95, "0.75 eV": 72, "1 eV": 50, "1.25 eV": 40, "1.5 eV": 29, "2 eV": 19, "3 eV": 7.0, "5 eV": 6.7}, "plasmonic_quality_−ε1/ε2_at_633_nm": 0.48, "colour_CIELAB": {"L*": 84, "a*": -4, "b*": 7, "C*": 8}, "sunlight_absorbed_by_an_opaque_piece_percent": 35, "daylight_through_a_10_nm_film_percent": 27, "width_of_hyperbolic_range_eV": 0.0, "absorption_of_a_small_sphere_in_water_um2_per_um3": {"400 to 700 nm": 24, "700 to 1350 nm": 4.1}, "mean_interband_ε2_from_800_to_2500_nm": 55}, "structure": {"cell": {"a": 4.347, "b": 10.684, "c": 13.91}, "sites": [["La", "4c", 0, 0.0039, 0.25], ["La", "8f", 0, 0.2878, 0.1022], ["Cu", "4c", 0, 0.6982, 0.25], ["Cu", "8f", 0, 0.43, 0.5877], ["Al", "4a", 0, 0, 0]], "relaxed_in": "r²SCAN", "starting_structure": "a calculated one from the Alexandria database"}, "ground_state": {"method": "r²SCAN", "program": "dft", "energy_above_hull_meV_per_atom": 2, "magnetic_order": "none"}, "notes_on_the_results": {"notes": ["The free electrons' plasma energy is 2.53 eV (2.9 along a, 2.2 along b and 2.5 along c). The plasmon is given for light polarised along a, where the crystal conducts best. That polarisation's ε₁ first rises through zero at 3.27 eV, but with an ε₂ of 6.5 that is too damped to count as a plasmon. The lowest zero that is sharp, or has little loss, is the plasmon at 12.05 eV.", "Up to 8 eV, the mean ε₂ of the transitions between bands has a local peak of 8.8 at 3.7 eV. For light polarised along a, the ε₂ of the transitions between bands is already over 1 at 0.3 eV, the lowest energy that is looked at, so no onset is given. A clear window, in which it stays under 1 just above the plasmon, is looked for only where the plasmon lies under 5 eV.", "At 633 nm, depending on the polarisation, it reflects 60% along a, 62% along b and 68% along c, a contrast of 7 points by the unrounded values.", "Between 0.5 and 5 eV, a small sphere of it in water absorbs with its most prominent peak at 3.06 eV, where its cross-section for each volume is 46 μm² per μm³ and ε is −1.8 + 6.3i for the polarisation that absorbs most. By 5 eV that cross-section has risen further, to 80. The sphere's plasmon needs ε₁ near −3.5 and a small ε₂.", "From 3.20 eV to 4.01 eV, ε₁ is negative for one polarisation and positive for another, and that is the widest of several such stretches. But to count as hyperbolic it has to be larger in size than ε₂ in both, and no such range is 0.05 eV wide. Within that stretch it comes nearest at 3.48 eV, where ε is 0.90 + 7.5i along a, −0.76 + 10i along b and −2.0 + 7.9i along c."]}, "run_times": {"this_property": ["r²SCAN single point with independent-particle optics (14 atoms, 192 k-points, 257 bands, k·p interpolation between the k-points): 4.8 min on 4 vCPUs (AMD EPYC)."]}}